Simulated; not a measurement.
{"material": "amorphous SiO₂/largely crystalline HfO₂ with an oxide layer of 75% Sn and 25% Ga", "family": "dipole layers between amorphous silica and largely crystalline hafnia", "design": {"dopant": "Sn", "codopant": "Ga", "share": 25}, "added_cations_1e14_per_cm2": {"Ga": 1.81, "Sn": 5.44}, "method": "Learned potentials made this structure. NEP89 quenched the two films, and PET-MAD relaxed them, and then, with every mass set to 25 u, melted the middle of the stack at 5000 K, held it at 3200 K for 4.5 ps, cooled it to 1400 K in 9 ps and then to 100 K, and relaxed it. r²SCAN at 500 eV (PAW, Γ point, dipole correction) then relaxed it for up to 12 steps, towards 0.12 eV/Å. Atoms tagged 0 stayed where the potentials put them, and those tagged 2 moved as one body. The undoped stacks' and crystalline oxides' values were calculated beforehand in the DFT code, with the same PAW files. A threshold shift is the vacuum step of a blank, which is the same stack with a layer of HfO₂, less this stack's.", "check_against_measurements": "This method missed its check: for six elements, differences between mean shifts were 0.32 V off, where 0.25 was allowed and predicting no change gives 0.44. That supports a large change's direction, and not its size. The other quantities are unchecked. No measured shift was compared for Ga. No measured shift was compared for Sn.", "limits": "There is no silicon channel, gate metal or fixed charge, and the layer was put at the interface by hand. The potentials have no explicit long-range electrostatics. PET-MAD's energies favour large dipoles more than r²SCAN's do, so it probably exaggerates differences between layers. The slab's free faces can set its gap. The melt's height is fixed by an assumed volume for each oxide, which the added thickness mostly repeats.", "note": "This is one small glass. Its step scatters from glass to glass by 0.6 to 1.2 V, depending on the layer, so only the mean of many is a prediction. A state's shares are as the DFT code divides it among the atoms, and another division would give other shares.", "zero_of_the_shifts": "The blank only adds HfO₂ to HfO₂, which should shift nothing, yet its vacuum step lies 0.26 ± 0.05 V from that of the stack with no layer, for an unknown cause. So the zero of these shifts is unsure by about that much, and those from the blank were mostly more negative than the measured ones.", "threshold_shift_of_all_cells_V": {"mean": 0.114, "standard_error": 0.069, "cells": 120, "mean_from_the_stack_with_no_layer": 0.375}, "r2SCAN": {"vacuum_step_hafnia_less_silica_eV": -2.17, "slab_gap_eV": 2.477, "highest_filled_state_shares": {"O": 0.95, "Si": 0.03, "Hf": 0.0, "Sn": 0.0, "Ga": 0.02}, "lowest_empty_state_shares": {"O": 0.58, "Si": 0.02, "Hf": 0.03, "Sn": 0.35, "Ga": 0.02}, "threshold_shift_V": 1.163, "largest_force_left_eV_per_angstrom": 0.074, "dopants": {"Ga": {"effective_coordination_number": 3.61, "oxygen_bond_angstrom": 1.833, "share_of_its_oxygens_on_Si": 0.62, "share_of_its_oxygens_on_Hf": 0.25}, "Sn": {"effective_coordination_number": 4.68, "oxygen_bond_angstrom": 2.017, "share_of_its_oxygens_on_Si": 0.21, "share_of_its_oxygens_on_Hf": 0.67}}, "Si_O_Si_bridges": 43, "oxygens_on_one_Si": 10, "O_O_bonds": 0}, "structure_from_the_learned_potentials": {"cell_angstrom": [10.5, 10.5, 29.0], "elements": "O Si O Si O O O O O O Si O Si O O O O Si O Si O O O Si O O Si O O O O Si Si Si O O Si O Si O O O O O O O Si Si Si O Si O Si Si O Si O O O O Si O Si Si O O O O O O Si O O Hf O O Hf Hf Hf Hf O Hf O O Hf O Hf Hf Hf Hf O Hf O O O Hf O O Hf Hf O O O O O O O O O O O Hf Hf O O O O O Hf O Hf Hf O Hf Hf O O O Hf O O O O O O O Hf O O O O O O O Sn O Ga O O O O O O Sn O Sn O Ga O O O O Sn Sn O O Sn", "tags": "01110011101001001010010001100110000011100011000111010000011110111111101121121222211212222111122112211222212212121121222121121112222112111112121111111111111111111111111", "positions_angstrom": [[3.092, 1.121, 7.508], [2.95, 6.759, 11.456], [5.397, 5.787, 9.699], [5.012, 0.546, 12.064], [2.183, 6.984, 5.717], [3.866, 6.94, 7.757], [1.464, 1.944, 9.74], [9.808, 8.168, 9.891], [1.863, 0.446, 11.736], [9.058, 6.115, 8.426], [2.593, 9.783, 10.831], [5.565, 9.463, 7.35], [1.804, 0.98, 8.473], [0.284, 5.849, 10.465], [3.583, 2.873, 5.694], [0.832, 9.074, 6.355], [8.63, 1.294, 10.08], [8.568, 6.41, 6.916], [2.183, 10.071, 9.288], [7.041, 9.083, 7.911], [3.903, 4.361, 7.991], [9.152, 4.492, 12.102], [1.005, 6.893, 8.028], [4.42, 4.039, 6.477], [9.868, 6.897, 6.026], [5.68, 0.011, 13.452], [7.641, 3.87, 11.852], [9.535, 0.22, 5.347], [8.294, 2.97, 7.976], [10.35, 1.596, 12.429], [4.148, 9.976, 11.24], [8.001, 0.454, 5.88], [0.483, 0.132, 6.082], [3.167, 1.306, 5.903], [6.786, 10.088, 5.142], [8.024, 4.979, 6.293], [2.323, 5.15, 13.962], [4.185, 1.853, 12.534], [4.251, 2.666, 13.956], [7.524, 7.674, 7.157], [7.779, 2.079, 5.701], [0.487, 0.898, 7.529], [6.988, 9.084, 9.48], [6.394, 4.849, 12.167], [7.997, 10.326, 7.409], [5.934, 3.531, 6.683], [3.774, 6.914, 6.113], [8.594, 2.82, 9.488], [1.137, 1.87, 11.373], [2.296, 8.236, 11.224], [7.532, 3.424, 6.625], [4.524, 6.777, 11.908], [3.947, 5.738, 8.864], [5.308, 9.598, 5.752], [4.627, 8.132, 5.401], [0.841, 7.464, 6.504], [4.285, 0.281, 5.335], [7.422, 3.598, 10.272], [6.17, 0.946, 11.004], [8.152, 9.985, 11.977], [7.724, 1.011, 11.385], [4.343, 5.45, 5.649], [10.333, 6.789, 9.213], [5.892, 6.158, 11.235], [9.983, 3.523, 9.806], [2.085, 6.022, 12.609], [0.912, 4.579, 14.543], [2.867, 5.933, 10.043], [7.774, 2.303, 12.462], [1.712, 0.873, 5.27], [10.456, 4.402, 11.08], [8.924, 3.4, 15.147], [3.692, 3.122, 21.851], [6.604, 8.498, 18.41], [2.444, 3.133, 18.163], [8.892, 8.369, 23.806], [10.118, 7.992, 16.957], [10.189, 3.117, 23.434], [2.278, 8.37, 22.333], [4.941, 3.118, 23.436], [6.413, 10.118, 22.044], [6.458, 1.362, 18.67], [6.701, 4.905, 16.379], [8.941, 6.617, 21.848], [9.378, 9.935, 19.569], [8.892, 1.371, 23.806], [10.189, 6.617, 23.434], [10.19, 10.117, 23.435], [7.526, 1.368, 22.33], [3.224, 7.509, 16.285], [2.527, 8.478, 20.197], [3.755, 3.037, 19.709], [5.231, 10.143, 18.084], [8.941, 10.117, 21.849], [3.643, 8.371, 23.809], [6.485, 4.712, 18.508], [8.021, 8.476, 16.722], [3.643, 4.874, 23.81], [2.277, 4.871, 22.334], [3.675, 6.738, 19.779], [0.679, 1.504, 15.806], [0.833, 4.868, 23.856], [3.643, 1.371, 23.808], [8.893, 4.87, 23.807], [1.164, 6.62, 22.045], [7.738, 10.232, 18.539], [8.943, 3.118, 21.848], [6.086, 8.367, 23.854], [5.244, 3.058, 18.293], [6.414, 3.117, 22.045], [10.283, 1.252, 19.617], [4.94, 10.117, 23.435], [0.969, 1.36, 17.759], [2.822, 0.367, 17.813], [6.085, 1.368, 23.857], [6.798, 7.851, 14.151], [1.164, 3.118, 22.047], [1.164, 10.12, 22.046], [7.527, 4.868, 22.33], [10.26, 4.92, 19.84], [2.276, 1.369, 22.334], [8.959, 6.48, 19.808], [10.111, 7.921, 19.019], [7.526, 8.368, 22.331], [3.693, 10.184, 19.685], [2.48, 4.855, 20.194], [5.024, 8.23, 19.669], [3.692, 10.119, 21.85], [4.94, 6.617, 23.434], [6.413, 6.618, 22.043], [3.692, 6.621, 21.85], [7.736, 4.691, 20.154], [7.848, 8.324, 20.198], [0.835, 8.368, 23.858], [7.749, 1.606, 20.233], [2.516, 1.347, 20.219], [9.199, 3.027, 19.641], [4.991, 1.281, 20.041], [7.539, 6.513, 18.357], [0.835, 1.367, 23.858], [4.968, 5.16, 19.671], [6.085, 4.867, 23.856], [5.771, 3.126, 14.291], [1.345, 8.147, 16.131], [7.018, 2.994, 15.786], [10.398, 10.026, 17.755], [10.007, 5.009, 15.579], [9.07, 6.564, 15.396], [3.296, 3.915, 13.663], [3.621, 1.805, 15.178], [0.064, 5.816, 17.219], [3.126, 6.101, 15.002], [8.531, 0.466, 14.762], [9.959, 1.786, 14.337], [7.194, 7.09, 11.352], [4.292, 0.402, 16.348], [7.75, 3.018, 18.034], [8.168, 8.4, 10.618], [3.978, 9.178, 15.563], [6.238, 1.298, 16.486], [5.449, 7.341, 16.983], [10.45, 3.17, 17.99], [1.284, 4.77, 18.449], [7.11, 6.871, 15.843], [1.212, 3.515, 11.669], [2.718, 6.391, 18.023], [7.377, 9.661, 13.881]]}, "structure_after_r2SCAN": {"cell_angstrom": [10.5, 10.5, 29.0], "elements": "O Si O Si O O O O O O Si O Si O O O O Si O Si O O O Si O O Si O O O O Si Si Si O O Si O Si O O O O O O O Si Si Si O Si O Si Si O Si O O O O Si O Si Si O O O O O O Si O O Hf O O Hf Hf Hf Hf O Hf O O Hf O Hf Hf Hf Hf O Hf O O O Hf O O Hf Hf O O O O O O O O O O O Hf Hf O O O O O Hf O Hf Hf O Hf Hf O O O Hf O O O O O O O Hf O O O O O O O Sn O Ga O O O O O O Sn O Sn O Ga O O O O Sn Sn O O Sn", "tags": "01110011101001001010010001100110000011100011000111010000011110111111101121121222211212222111122112211222212212121121222121121112222112111112121111111111111111111111111", "positions_angstrom": [[3.092, 1.121, 7.508], [2.963, 6.788, 11.429], [5.396, 5.78, 9.693], [5.023, 0.606, 11.931], [2.183, 6.984, 5.717], [3.866, 6.94, 7.757], [1.493, 1.968, 9.721], [9.823, 8.181, 9.88], [1.901, 0.467, 11.722], [9.058, 6.115, 8.426], [2.61, 9.811, 10.793], [5.565, 9.463, 7.35], [1.804, 0.98, 8.473], [0.286, 5.862, 10.453], [3.583, 2.873, 5.694], [0.832, 9.074, 6.355], [8.692, 1.298, 10.067], [8.568, 6.41, 6.916], [2.135, 10.063, 9.269], [7.041, 9.083, 7.911], [3.903, 4.361, 7.991], [9.177, 4.498, 12.089], [1.005, 6.893, 8.028], [4.42, 4.039, 6.477], [9.868, 6.897, 6.026], [5.609, 0.084, 13.366], [7.663, 3.884, 11.831], [9.535, 0.22, 5.347], [8.294, 2.97, 7.976], [10.34, 1.571, 12.327], [4.18, 10.038, 11.091], [8.001, 0.454, 5.88], [0.483, 0.132, 6.082], [3.167, 1.306, 5.903], [6.786, 10.088, 5.142], [8.024, 4.979, 6.293], [2.286, 5.158, 13.852], [4.188, 1.933, 12.325], [4.218, 2.708, 13.76], [7.524, 7.674, 7.157], [7.779, 2.079, 5.701], [0.487, 0.898, 7.529], [6.995, 9.093, 9.483], [6.414, 4.856, 12.153], [7.997, 10.326, 7.409], [5.934, 3.531, 6.683], [3.774, 6.914, 6.113], [8.628, 2.818, 9.474], [1.163, 1.878, 11.337], [2.342, 8.275, 11.219], [7.532, 3.424, 6.625], [4.531, 6.772, 11.903], [3.947, 5.738, 8.864], [5.308, 9.598, 5.752], [4.627, 8.132, 5.401], [0.841, 7.464, 6.504], [4.285, 0.281, 5.335], [7.456, 3.597, 10.261], [6.234, 0.984, 10.936], [8.153, 10.004, 11.995], [7.774, 1.016, 11.36], [4.343, 5.45, 5.649], [10.331, 6.798, 9.202], [5.899, 6.16, 11.217], [10.011, 3.538, 9.779], [2.034, 6.086, 12.553], [0.883, 4.595, 14.456], [2.865, 5.942, 10.036], [7.822, 2.313, 12.447], [1.712, 0.873, 5.27], [10.475, 4.412, 11.054], [8.852, 3.467, 14.973], [3.476, 3.154, 21.595], [6.435, 8.53, 18.169], [2.289, 3.186, 17.905], [8.676, 8.4, 23.55], [9.986, 8.031, 16.728], [9.973, 3.149, 23.178], [2.062, 8.402, 22.077], [4.725, 3.15, 23.179], [6.196, 10.15, 21.788], [6.263, 1.377, 18.433], [6.573, 4.921, 16.126], [8.725, 6.648, 21.592], [9.202, 9.937, 19.336], [8.676, 1.402, 23.55], [9.973, 6.649, 23.178], [9.974, 10.148, 23.179], [7.31, 1.399, 22.074], [3.103, 7.548, 16.093], [2.327, 8.514, 19.939], [3.57, 3.063, 19.456], [5.065, 10.158, 17.845], [8.725, 10.148, 21.592], [3.427, 8.402, 23.553], [6.291, 4.764, 18.237], [7.862, 8.54, 16.457], [3.426, 4.906, 23.554], [2.06, 4.902, 22.078], [3.488, 6.778, 19.541], [0.574, 1.511, 15.651], [0.617, 4.9, 23.6], [3.426, 1.403, 23.552], [8.676, 4.901, 23.55], [0.948, 6.651, 21.789], [7.572, 10.261, 18.314], [8.727, 3.15, 21.591], [5.87, 8.399, 23.598], [5.08, 3.094, 18.081], [6.198, 3.149, 21.789], [10.057, 1.27, 19.403], [4.724, 10.149, 23.179], [0.827, 1.379, 17.602], [2.686, 0.394, 17.556], [5.869, 1.399, 23.6], [6.642, 7.915, 13.978], [0.947, 3.15, 21.79], [0.948, 10.152, 21.79], [7.311, 4.899, 22.074], [10.073, 4.936, 19.628], [2.06, 1.401, 22.078], [8.784, 6.495, 19.557], [9.94, 7.934, 18.796], [7.31, 8.4, 22.075], [3.504, 10.201, 19.422], [2.287, 4.887, 19.947], [4.834, 8.266, 19.412], [3.476, 10.151, 21.594], [4.724, 6.649, 23.178], [6.197, 6.649, 21.787], [3.476, 6.652, 21.594], [7.53, 4.722, 19.883], [7.655, 8.332, 19.943], [0.618, 8.4, 23.602], [7.518, 1.676, 19.985], [2.284, 1.375, 19.928], [9.001, 3.049, 19.406], [4.776, 1.299, 19.793], [7.402, 6.543, 18.073], [0.618, 1.399, 23.602], [4.783, 5.22, 19.4], [5.869, 4.898, 23.6], [5.739, 3.114, 14.124], [1.206, 8.148, 15.902], [6.972, 2.978, 15.614], [10.266, 10.034, 17.559], [9.901, 5.076, 15.347], [8.95, 6.618, 15.159], [3.289, 3.974, 13.49], [3.508, 1.85, 14.941], [-0.126, 5.856, 17.031], [3.095, 6.08, 14.905], [8.374, 0.627, 14.716], [9.861, 1.846, 14.19], [7.212, 7.074, 11.313], [4.151, 0.43, 16.082], [7.581, 3.035, 17.75], [8.18, 8.4, 10.602], [3.841, 9.203, 15.32], [6.08, 1.306, 16.277], [5.304, 7.338, 16.772], [10.296, 3.188, 17.799], [1.099, 4.795, 18.224], [6.981, 6.874, 15.62], [1.216, 3.518, 11.663], [2.531, 6.434, 17.799], [7.284, 9.725, 13.873]]}, "run_times": ["melt and quench of 2 cells with the learned potential PET-MAD, 64 runs (167 atoms): 2,105 to 6,058 s each on 4 vCPUs (AMD EPYC, Intel Xeon).", "r²SCAN relaxation, 128 runs (167 atoms): 113 to 1,350 s each on 16 vCPUs (AMD EPYC, Intel Xeon).", "HSE06 single point, 4 runs (167 atoms): 551 to 1,048 s each on 16 vCPUs (Intel Xeon)."]}